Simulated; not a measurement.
{"formula": "BiNbO4", "space_group": "Pnna", "property": "large polarons", "method": {"name": "r²SCAN, by Fröhlich's model and Feynman's solution of it, from the band masses, the Born charges and the vibrations at Γ", "program": "dft", "known_error": "In our tests on six simple semiconductors and halides, the electrons' coupling lay within 20% of the value that follows from measurements in five (listed by Devreese, arXiv:cond-mat/0004497) and was half of it in CuCl (whose measured phonon we took from memory), and holes, edges of d or f bands and compounds of Pb, Bi or Po weren't tested."}, "notes": ["Spin–orbit coupling is left out. Where the edge is made of the p, d or f levels of Bi, it can change a mass severalfold, and the other values change with the mass.", "Masses are in electron masses, at the polar phonons' energy from each band edge, and α is the Fröhlich coupling. The model leaves out short-range forces, which can trap a carrier whatever its α.", "Here k is in the reciprocal vectors of the cell that is given.", "The remaining notes are on the crystal's structure and ground state.", "With spin–orbit coupling a gap in r²SCAN is usually too narrow, so it needn't be nearer the real one than the gap without."], "caution": "Some of these results are doubtful; see the notes after them.", "values": {"electron_frohlich_coupling": null, "electron_polaron_binding_meV": null, "electron_polaron_mass_m_e": null, "hole_frohlich_coupling": null, "hole_polaron_binding_meV": null, "hole_polaron_mass_m_e": null, "mean_longitudinal_polar_phonon_meV": null}, "structure": {"cell": {"a": 5.709, "b": 11.725, "c": 5.017}, "sites": [["Bi", "4c", 0.25, 0, 0.2183], ["Nb", "4d", 0.6514, 0.25, 0.25], ["O", "8e", 0.0826, 0.0985, 0.914], ["O", "8e", 0.1426, 0.6943, 0.0041]], "relaxed_in": "r²SCAN", "starting_structure": "a measured one from the Crystallography Open Database"}, "ground_state": {"method": "r²SCAN", "program": "dft", "energy_above_hull_meV_per_atom": 0, "magnetic_order": "none"}, "notes_on_the_results": {"notes": ["A polar vibration is so soft that the coupling depends on small errors in the forces. The lowest polar one lies at 19 cm⁻¹, and its kinetic energy is 64% Bi and 35% O.", "ε∞ is 5.55 and ε₀ is too large to be sure of, and 1/ε∞ − 1/ε₀, as a mean over directions, is 0.161. The longitudinal polar modes that screen most lie between 22 and 97 meV. One mean stands for them only roughly. Of all this, only ε∞ counts as a value.", "Electrons, at a point near k = (0.23, 0, 0): the conductivity mass is 1.2, and α uses ⟨√m⟩² = 1.2. Summed over the polar modes, α is 2.97, and with a mean phonon of 57 meV the length √(ħ/2mω) is 7.5 Å. The polaron is bound by 176 meV, and its mass is 2.2. None of these numbers for the electrons counts as a value, since they rest on that soft vibration.", "Holes, at Γ: the conductivity mass is 3.4, and α uses ⟨√m⟩² = 3.9. Summed over the polar modes, α is 5.36, and with a mean phonon of 57 meV the length √(ħ/2mω) is 4.1 Å. The polaron is bound by 334 meV, and its mass is 30. With the band's anisotropy, the coupling is taken to add to the polaron's mass as α = 6.40 would in a round band. By direction and band, the masses run from about 1.9 to 10 or more, so one mass stands for them only roughly. The polaron's mass is unsure, since at so strong a coupling it rises steeply with any error in α, and the carrier may trap itself. None of these numbers for the holes counts as a value, since they rest on that soft vibration.", "The lowest vibration at Γ, at 19 cm⁻¹, is too near zero to tell whether the crystal would distort.", "The remaining notes are on the crystal's structure and ground state.", "Without spin–orbit coupling, a wide gap in r²SCAN of an oxide of Bi is typically within about 10% of the measured edge of absorption."]}, "run_times": {"this_property": ["r²SCAN DFPT Γ-point phonons, permittivity and Born charges with their ground state (24 atoms, 24 k-points, 6×6×6 k-mesh for the field's response in a reduced basis): 5.0 min on 16 vCPUs (AMD EPYC).", "r²SCAN single point with band energies, 2 runs (24 atoms, 24 k-points): 11 s (bands at 98 k-points) and 13 s (bands at 56 k-points) on 16 vCPUs.", "r²SCAN single point with band energies, 2 runs (24 atoms, 24 k-points): 25 s (bands at 5 k-points) and 35 s (bands at 17 k-points) on 4 vCPUs (Intel Xeon).", "Together these used 90 vCPU-minutes."]}}